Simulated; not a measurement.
{"formula": "CoPtO2", "space_group": "R-3m", "property": "core-level shift in X-ray photoemission", "of": {"line": "Pt 4f", "reference": "platinum, in space group 225"}, "method": {"name": "r²SCAN without a U or spin–orbit coupling, with a core electron lifted to the Fermi level on one atom in a supercell of 64 atoms, and the valence electrons relaxed (ΔSCF). Our own script subtracts the reference crystal's result", "program": "VASP 6.6.1", "known_error": "In our tests on 43 lines of metals it missed the measured shifts by 0.3 eV on average, and Pd's and Pt's in intermetallics were about 0.6 too high."}, "notes": ["A positive shift is a higher binding energy than the reference's. The initial-state part is from the level's depth in the ground state, and the screening part is positive where the hole is screened less well than in the reference. Satellites, vibrations and surfaces are left out.", "The level's depth is from the crystal's own cell, and the screening part from two runs of the supercell with the same settings, with the hole and without. There the hole's atom is a species of its own, and the others may have softer PAW files.", "The reference was calculated at its measured structure."], "caution": "The crystal's structure or ground state is in some doubt; see the notes after the results.", "values": {"binding_energy_from_the_fermi_level_eV": 71.93, "binding_energy_shift_eV": 0.86, "initial_state_part_eV": 0.36, "screening_part_eV": 0.5, "counted_from": "the Fermi level", "reference_counted_from": "the Fermi level"}, "structure": {"cell": {"a": 2.825, "c": 17.808}, "sites": [["Co", "3a", 0, 0, 0], ["Pt", "3b", 0, 0, 0.5], ["O", "6c", 0, 0, 0.3879]], "relaxed_in": "r²SCAN+U (U = 2.3 eV on Co)", "starting_structure": "a calculated one from the Materials Project"}, "ground_state": {"method": "r²SCAN+U", "program": "our DFT code", "energy_above_hull_meV_per_atom": 0, "magnetic_order": "none"}, "notes_on_the_results": {"notes": ["The remaining notes are on the crystal's structure and ground state.", "The crystal comes out as a metal with its U, which suits insulators: a U favours moments, and an order of charges or orbitals that would open a gap can be missed."]}, "run_times": {"this_property": ["VASP, r²SCAN ground state with its core levels, 2 runs: 17 s (1 atom, 24×24×24 k-mesh) and 84 s (4 atoms, 5,776 k-points) on 16 vCPUs (AMD EPYC).", "VASP, r²SCAN ΔSCF core-level binding energy from a ground state and a core-hole run, 2 runs: 4.8 min (27 atoms, 4×4×4 k-mesh) and 14 min (64 atoms, 50 k-points) on 16 vCPUs (AMD EPYC).", "Together these used 5.5 vCPU-hours.", "Its runs, timed or not, include those on its reference."]}}